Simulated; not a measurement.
{"formula": "Li3Y2PaS6", "space_group": "C2/m", "property": "relaxed structure and formation energy", "method": {"name": "r²SCAN", "program": "dft", "known_error": "On compounds of Pa to Cm in our tests, with or without rVV10, it missed over 50 measured formation enthalpies by 0.07 to 0.08 eV per atom and 147 volumes by 2.2% on average. Its competing phases and elements may have used any of our builds. Put on one zero, their energies agreed within 0.13 meV per atom in nine of ten, but about one magnetic run in fifty ended in another state."}, "notes": ["A learned potential took the relaxation's first steps, and DFT finished it. No distortion of lower symmetry was looked for, except any that an order of spins or orbitals brings, so the crystal may be unstable against one.", "The values with spin–orbit coupling rest on a further run, with no atom moved and the spins started along c. All the others leave it out. With Pa to Cm we haven't tested the coupling's effect on the formation energy against measurement, and it can differ much between functionals and between programs.", "The hull is built from a list of measured and predicted phases of these elements, in the same method. Most of those were relaxed by a learned potential and then loosely by DFT, which in a few left the potential's cell as it was.", "In our tests the cohesive energies of 22 transition metals missed by 0.4 eV per atom on average, and a compound carries its elements' errors in proportion.", "In our tests the cohesive energies of Th to Cm missed by up to 1 eV per atom.", "The states at the Fermi level are averaged over about 0.1 eV.", "A label such as Li1 counts that element's sites, in the structure's order.", "The formation energy is relative to bcc Li, hcp Y (ferromagnetic in r²SCAN, unlike the real metal; the moments lower that metal by about 40 meV per Y atom), tetragonal Pa and orthorhombic S₈.", "Our list of phases has no other structure of this formula, so none was compared.", "Few compounds of Pa have been made, so a missing competing phase is likelier than usual.", "A partly filled 5f shell has several states in r²SCAN, and a calculation can end in one that is up to 0.1 eV per atom above the lowest, with another gap and another ranking of the magnetic orders.", "The moments on protactinium are the spins alone, without the orbital moment, which opposes the spin and is usually as large or larger. The real moments on protactinium, and their order, may be quite different, or they may vanish.", "Protactinium has no stable isotope, so this crystal is radioactive.", "r²SCAN puts the filled 5f levels of protactinium too high and the empty ones too low, which can close a gap.", "r²SCAN can give a metal moments that are too large, or that the real one lacks, and can choose the wrong order."], "structure": {"cell": {"a": 6.762, "b": 11.711, "c": 6.598, "beta": 109.98}, "sites": [["Li", "2a", 0, 0, 0], ["Li", "4g", 0, 0.3314, 0], ["Y", "4h", 0, 0.1667, 0.5], ["Pa", "2d", 0, 0.5, 0.5], ["S", "4i", 0.2513, 0, 0.7544], ["S", "8j", 0.2482, 0.1667, 0.2449]], "relaxed_in": "r²SCAN", "before_relaxation": {"source": "a calculated one from the Alexandria database", "space_group": "C2/m", "cell": {"a": 6.738, "b": 11.671, "c": 6.606, "beta": 109.88}, "sites": [["Li", "2a", 0, 0, 0], ["Li", "4g", 0, 0.3324, 0], ["Y", "4h", 0, 0.1667, 0.5], ["Pa", "2d", 0, 0.5, 0.5], ["S", "4i", 0.2552, 0, 0.7546], ["S", "8j", 0.2497, 0.1649, 0.2437]]}}, "values": {"formation_energy_eV_per_atom": -1.952, "energy_above_hull_meV_per_atom": 48, "cohesive_energy_eV_per_atom": 5.04, "band_gap_eV": 0.0, "states_at_fermi_level_per_eV_per_atom": 0.42, "unenhanced_sommerfeld_coefficient_mJ_per_K2_per_mol_of_atoms": 0.99, "density_g_per_cm3": 4.21, "volume_Å3_per_atom": 20.46, "magnetic_order": "antiferromagnetic", "kind_of_order_is_decided_in_this_method": true, "net_moment_μB_per_formula_unit": 0.0, "formation_energy_with_spin_orbit_eV_per_atom": -1.952, "band_gap_with_spin_orbit_eV": 0.0, "states_at_fermi_level_with_spin_orbit_per_eV_per_atom": 0.42, "dimensions_of_bonding": 3, "is_polar": false, "nearest_neighbours_Å": {"Li–S": 2.7, "Pa–S": 2.75, "Y–S": 2.75}, "neighbours": {"Li1": "6 S at 2.72 Å [LiS₆ octahedron]", "Li2": "6 S (2 at 2.70, 2 at 2.72 and 2 at 2.74 Å) [LiS₆ octahedron]", "Y": "6 S at 2.75 Å [YS₆ octahedron]", "Pa": "6 S at 2.75 Å [PaS₆ octahedron]", "S1": "3 Li (1 at 2.72 and 2 at 2.74 Å), 2 Y at 2.75 Å and 1 Pa at 2.75 Å", "S2": "3 Li (1 at 2.70 and 2 at 2.72 Å), 2 Y at 2.75 Å and 1 Pa at 2.75 Å"}, "shortest_distances_of_other_pairs_Å": {"Li–Y": 3.82, "Li–Pa": 3.83, "Li–Li": 3.88, "Y–Pa": 3.9, "Y–Y": 3.9}, "lowest_mixture_of_other_formulas": [{"formula": "LiYS2", "space_group": "R-3m", "share_of_atoms": 0.667, "formation_energy_eV_per_atom": -2.123, "structure_is_from": "the Materials Project"}, {"formula": "Pa2S3", "space_group": "Pnma", "share_of_atoms": 0.208, "formation_energy_eV_per_atom": -1.901, "structure_is_by_analogy": true}, {"formula": "Li2S", "space_group": "Fm-3m", "share_of_atoms": 0.125, "formation_energy_eV_per_atom": -1.511, "structure_is_from": "the Materials Project"}], "energy_above_that_mixture_meV_per_atom": 48}, "notes_on_the_results": {"notes": ["Through its 6 S, each Li shares edges with 6 Li, 4 Y and 2 Pa, and corners with 4 Y and 2 Pa. Through its 6 S, Y shares edges with 6 Li, 3 Y and 3 Pa, and corners with 6 Li. Through its 6 S, Pa shares edges with 6 Li and 6 Y, and corners with 6 Li."]}, "run_times": {"relaxation_and_ground_state": ["The learned potential PET-MAD, first guess at the structure, which DFT may not use (12 atoms): 9 s on 4 vCPUs (AMD EPYC).", "r²SCAN single point, 2 runs (12 atoms): 16 s (192 k-points, light settings) and 24 s (36 k-points, spin-polarised) on 4 vCPUs (Intel Xeon).", "r²SCAN single point, 10 runs (spin-polarised): from 11 s (12 atoms, 192 k-points, light settings) to 52 s (12 atoms, 8×8×8 k-mesh) on 16 vCPUs (Intel Xeon), summing to 5.3 min.", "r²SCAN relaxation (12 atoms, 180 k-points, spin-polarised, 5 steps): 27 s on 16 vCPUs (Intel Xeon).", "r²SCAN single point with band energies (24 atoms, 256 k-points, bands at 162 k-points, spin-polarised): 80 s on 16 vCPUs (Intel Xeon).", "r²SCAN single point with density of states (24 atoms, 45 k-points, 360-point k-mesh for the density of states, spin-polarised): 50 s on 16 vCPUs (Intel Xeon).", "r²SCAN+SOC single point with density of states (24 atoms, 45 k-points, 360-point k-mesh for the density of states): 2.0 min on 16 vCPUs (Intel Xeon).", "Together these used 2.7 vCPU-hours."]}}